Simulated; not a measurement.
{"film": "amorphous Y₂Si₂O₇", "gas": "Ar", "method": "Plane-wave PAW DFT in VASP 6.6.1, at Γ, in fixed periodic cells with one neutral molecule or atom of the gas. The learned potential PET-MAD-S 1.6, with D3, proposed the sites and paths, and chose the optimiser's steps. Any structure here was then relaxed on r²SCAN+rVV10's own forces, with a cutoff of 400 eV and VASP's standard PAW datasets for most non-metals. Those settings also gave the vibrations, and leave multiple bonds such as N₂'s about 1% too long. Energies are single points at those structures, with more accurate datasets and a cutoff of 600 eV, in r²SCAN+rVV10, rev-vdW-DF2, PBE0-D3(BJ) and r²SCAN. The last lacks long-range dispersion, and any of them may prefer another site or path than the first's. Spin is assumed to be absent. Energies have no zero-point or thermal term, unless they say so.", "cells": "The film is modelled by 5 periodic cells, with no surface, which were chosen from 8 for a low energy and a wide gap. They were quenched from the melt, with springs to keep hot anions from pairing: 5 by the learned potential NEP89, under 1 GPa, at a median of about 9 K/ps. The learned potential PET-MAD-S 1.6 then annealed each briefly and kept whichever of 210 or more local disturbances lowered it, and r²SCAN+rVV10 relaxed it to zero stress. This case tried 5 of them, with their atoms relaxed again in VASP.", "check_against_measurements": "This case has no verdict of its own. r²SCAN+rVV10's medians, with zero-point energy, were compared with measurements by marks that were set beforehand. For He, Ne, H₂, O₂, Ar and N₂ in plain, melt-quenched amorphous SiO₂ they're 0.07 eV from silica glass's heats of solution on average, and five bind too strongly. That passes the mark of 0.1 eV, but is 64% of their mean size, so it shows little more than that they're small. SiO₂ of ordinary density that was built by bond switching does the same.", "known_errors": "These are in r²SCAN+rVV10, with percentages of the values' mean size. A case's cells scatter by 0.12 eV (33%) on average, as a standard deviation, so a median of five is itself rough. In cells of 22 films, nearly all of light elements, eight k-points, relaxing at the final settings, or single points in a second code (our DFT code) each moved the value by at most 0.006 eV (under 2%) on average, as did eight copies of the cell with one molecule, in the learned potential. A harder search from another seed found a site more than 0.05 eV lower in 1 of 30 cells, by 0.38 eV (57% of that one).", "film_alone": {"atoms_in_a_cell": {"O": 70, "Si": 20, "Y": 20}, "density_g_per_cm3": 4.0, "median_gap_at_Γ_eV": {"r²SCAN+rVV10": 4.72, "rev-vdW-DF2": 4.17, "PBE0-D3(BJ)": 6.71, "r²SCAN": 4.83}}, "definitions": "A cell's energy of solution is that of moving one molecule or atom from the vacuum to the lowest site found in that cell, and is negative where it binds. The gas has to stay whole, with no new covalent bond, though it may bind to a metal's ion, and H₂O, NH₃, HF and H₂ to any cation. The potential relaxed it from dozens of starts in each cell, and r²SCAN+rVV10 from the lowest few of those. A real film also has rare sites that cells so small lack, which could hold the first of a gas more tightly. The gas's vibrations are harmonic, with the film held. One whose force constant is negative or under 0.05 eV/Å² is listed as soft, and is raised to that wherever it's used. The film's strain energy is that of its atoms as they stand, with the gas taken away, minus the relaxed film's. Two of the film's atoms count as bonded up to 0.33 Å beyond their covalent radii's sum, but not a metal to a metal, Si or Ge, nor two cations that only share an edge. A bond is listed as broken or made only if their distance also changes by more than 0.5 Å.", "cells_with_a_value": 5, "median_energy_of_solution_eV": {"r²SCAN+rVV10": 0.45, "rev-vdW-DF2": 0.58, "PBE0-D3(BJ)": 0.52, "r²SCAN": 0.75}, "methods_with_dispersion_agree": {"on_the_sign": true, "spread_eV": 0.13, "as_a_percent_of_r²SCAN+rVV10's": 29}, "r²SCAN+rVV10's_median_with_the_gas's_zero-point_energy_eV": 0.48, "by_cell": {"cell 1": {"energy_above_the_free_gas_eV": {"r²SCAN+rVV10": 0.28, "rev-vdW-DF2": 0.41, "PBE0-D3(BJ)": 0.36, "r²SCAN": 0.58}, "r²SCAN+rVV10": {"zero-point_energy_above_the_free_gas's_eV": 0.03, "gas's_wavenumbers_per_cm": [80, 150, 180], "nearest_contacts_Å": "Ar···O 2.74, Ar···O 2.88, Ar···O 2.88, Ar···Si 2.94, Ar···O 3.01, Ar···O 3.03", "gas's_Bader_charge": -0.02, "from_its_centre_to_the_untouched_film's_nearest_atom_Å": 2.56, "film's_largest_move_Å": "O 0.21", "film's_strain_energy_eV": 0.15, "film's_bonds_changed": "none", "film's_atoms_within_4_Å_of_that_centre": "O -1.76 2.10 0.01; O 1.35 -0.71 -2.43; O 0.87 -2.40 1.33; Si 0.09 -1.54 2.51; O -1.49 -1.47 2.17; O 0.65 2.03 -2.16; O 0.70 -0.12 3.00; O 2.59 1.60 0.75; O -1.74 0.44 -2.66; Y 2.73 0.79 -1.70; O -3.11 -1.12 -0.82; O 0.53 3.23 1.17; Si -2.58 -0.87 -2.32; Y 1.94 -2.59 -1.62; O -2.06 1.50 2.58; O 3.58 -0.86 -0.56; Y -1.79 2.57 -2.04; Si -2.42 2.51 1.37; O -1.53 -2.05 -2.86; Y 0.00 2.07 3.24; Y 0.15 0.42 -3.84; Si 2.13 3.03 1.38"}}, "cell 2": {"energy_above_the_free_gas_eV": {"r²SCAN+rVV10": 0.57, "rev-vdW-DF2": 0.7, "PBE0-D3(BJ)": 0.62, "r²SCAN": 0.87}, "r²SCAN+rVV10": {"zero-point_energy_above_the_free_gas's_eV": 0.03, "gas's_wavenumbers_per_cm": [110, 160, 220], "nearest_contacts_Å": "Ar···O 2.68, Ar···O 2.76, Ar···Y 2.79, Ar···O 2.84, Ar···O 2.90, Ar···O 2.99", "gas's_Bader_charge": -0.02, "from_its_centre_to_the_untouched_film's_nearest_atom_Å": 2.44, "film's_largest_move_Å": "O 0.24", "film's_strain_energy_eV": 0.23, "film's_bonds_changed": "none", "film's_atoms_within_4_Å_of_that_centre": "O -0.20 -2.07 -1.69; O 0.40 2.33 -1.42; Y -0.94 0.87 2.47; O 0.91 -0.42 2.66; O 2.20 -1.82 -0.51; O -0.39 2.72 1.18; O -2.88 -0.89 -0.07; O -2.57 1.49 1.02; O 1.53 0.28 -2.75; Si 0.57 3.18 -0.01; Si 1.12 -2.82 -1.15; Si 0.71 1.74 -2.88; Si -3.40 0.64 -0.03; Y -1.96 -2.94 -0.54; Si 2.48 -0.05 2.61; O 2.06 2.91 0.63; O 3.39 -0.19 1.26; O -0.65 1.17 -3.58; O -3.26 1.52 -1.46; Y -0.47 -1.19 -3.69; O -2.48 -0.86 -2.95; O -2.75 -0.36 2.83"}}, "cell 3": {"energy_above_the_free_gas_eV": {"r²SCAN+rVV10": 0.7, "rev-vdW-DF2": 0.83, "PBE0-D3(BJ)": 0.72, "r²SCAN": 1.0}, "r²SCAN+rVV10": {"zero-point_energy_above_the_free_gas's_eV": 0.03, "gas's_wavenumbers_per_cm": [150, 170, 190], "nearest_contacts_Å": "Ar···O 2.72, Ar···O 2.73, Ar···O 2.80, Ar···O 2.94, Ar···O 2.95, Ar···Y 3.00", "gas's_Bader_charge": -0.03, "from_its_centre_to_the_untouched_film's_nearest_atom_Å": 2.46, "film's_largest_move_Å": "O 2.14", "film's_strain_energy_eV": 0.27, "part_of_that_which_stays_once_the_film_is_relaxed_without_the_gas_eV": 0.03, "film's_bonds_changed": {"broken": {"Y–O": 5}, "made": {"Y–O": 7}}, "film's_atoms_within_4_Å_of_that_centre": "O 0.42 1.70 2.08; O -0.77 0.99 -2.43; O -1.57 -2.06 1.06; O 2.22 -1.94 -0.03; O 2.41 0.27 -1.67; Y -2.37 -0.18 1.83; Y 0.23 -3.04 0.19; O -2.91 0.39 -0.86; Si 2.30 -1.35 -1.56; O 0.96 -1.65 -2.43; Si -0.61 2.78 1.41; O 2.90 0.42 1.52; O -2.11 2.14 1.41; Si 2.08 1.76 2.02; O -0.15 3.38 0.04; Si -2.37 1.09 -2.25; O -1.01 -3.32 -1.50; Y 0.96 0.37 -3.68; O 2.46 2.84 0.87; Y -0.31 3.26 -2.06"}}, "cell 4": {"energy_above_the_free_gas_eV": {"r²SCAN+rVV10": 0.45, "rev-vdW-DF2": 0.58, "PBE0-D3(BJ)": 0.52, "r²SCAN": 0.75}, "r²SCAN+rVV10": {"zero-point_energy_above_the_free_gas's_eV": 0.03, "gas's_wavenumbers_per_cm": [120, 130, 200], "nearest_contacts_Å": "Ar···O 2.78, Ar···O 2.83, Ar···O 2.87, Ar···O 2.89, Ar···O 2.99, Ar···O 3.02", "gas's_Bader_charge": -0.03, "from_its_centre_to_the_untouched_film's_nearest_atom_Å": 2.48, "film's_largest_move_Å": "O 0.36", "film's_strain_energy_eV": 0.18, "film's_bonds_changed": "none", "film's_atoms_within_4_Å_of_that_centre": "O -1.55 2.22 0.62; O 0.81 -2.43 -1.19; O 2.33 -1.46 0.80; O -0.45 1.72 -2.29; O -2.94 -0.19 0.52; O -1.38 -1.62 2.14; Y 1.38 2.39 -1.36; O 1.57 2.39 1.14; O 1.29 -0.28 2.92; Si 2.28 -2.24 -0.62; O -1.73 -0.53 -2.74; Si -2.94 1.45 0.38; O 3.08 1.01 -0.61; Y 0.65 -2.37 2.24; Y 2.97 0.53 1.62; Si -0.74 0.60 -3.43; Si -2.78 -0.93 2.06; O 0.61 -0.37 -3.67; Y -0.34 -2.36 -2.98; O -3.29 1.67 -1.20; Y -0.34 3.18 2.26; O 3.25 -1.42 -1.73"}}, "cell 5": {"energy_above_the_free_gas_eV": {"r²SCAN+rVV10": 0.43, "rev-vdW-DF2": 0.57, "PBE0-D3(BJ)": 0.49, "r²SCAN": 0.71}, "r²SCAN+rVV10": {"zero-point_energy_above_the_free_gas's_eV": 0.03, "gas's_wavenumbers_per_cm": [90, 160, 200], "nearest_contacts_Å": "Ar···O 2.70, Ar···O 2.77, Ar···O 2.80, Ar···O 2.83, Ar···O 2.87, Ar···Y 2.98", "gas's_Bader_charge": -0.02, "from_its_centre_to_the_untouched_film's_nearest_atom_Å": 2.52, "film's_largest_move_Å": "O 0.24", "film's_strain_energy_eV": 0.2, "film's_bonds_changed": "none", "film's_atoms_within_4_Å_of_that_centre": "O 2.65 -0.37 0.33; O -1.45 -1.77 1.55; O -1.92 -0.91 -1.84; O -1.40 2.34 -0.75; O 0.09 2.55 1.33; Y 1.76 1.09 2.15; O 0.34 -2.36 -1.92; Si -0.21 3.25 -0.12; Si -0.91 -1.64 -2.79; Y -2.88 -1.91 -0.24; Y 2.71 1.70 -1.41; O 1.00 3.17 -1.23; O 1.03 -3.43 0.58; O -0.30 0.62 3.65; Si 0.16 -3.64 -0.78; O 1.63 -0.89 3.25; O 2.87 2.35 0.66; O -0.21 -0.59 -3.85; Si -2.86 2.38 -1.40; Y 2.55 -2.41 1.91"}}}, "run_times": ["r²SCAN+rVV10 relaxation and vibrations of the free gas, in VASP (1 atoms): 98 s on 16 vCPUs (Intel Xeon).", "single points in r²SCAN+rVV10, then rev-vdW-DF2, then r²SCAN, then PBE0-D3(BJ), in VASP, 16 runs (1 to 111 atoms): 177 to 3,853 s each on 16 vCPUs (AMD EPYC, Intel Xeon).", "r²SCAN+rVV10 relaxation of the film alone, in VASP, 12 runs (110 atoms): 250 to 1,791 s each on 16 vCPUs (AMD EPYC, Intel Xeon).", "the search for sites and paths with the learned potential PET-MAD-S 1.6, 5 runs (111 atoms): 3,177 to 10,556 s each on 16 vCPUs (Intel Xeon).", "r²SCAN+rVV10 relaxation of the gas at a site, in VASP, 11 runs (111 atoms): 226 to 921 s each on 16 vCPUs (AMD EPYC, Intel Xeon).", "r²SCAN+rVV10 search for the saddle at a top, in VASP, 43 runs (111 atoms): 473 to 4,000 s each on 16 vCPUs (AMD EPYC, Intel Xeon).", "r²SCAN+rVV10 second search for a saddle, with the electrons converged to 1e-7 eV, in VASP, 4 runs (111 atoms): 1,067 to 1,344 s each on 16 vCPUs (AMD EPYC, Intel Xeon).", "r²SCAN+rVV10 relaxations from both sides of the highest top, in VASP, 5 runs (111 atoms): 2,113 to 5,570 s each on 16 vCPUs (AMD EPYC, Intel Xeon).", "single points in r²SCAN+rVV10, in VASP, 10 runs (110 atoms): 262 to 540 s each on 16 vCPUs (AMD EPYC, Intel Xeon).", "r²SCAN+rVV10 vibrations of the gas in the held film, in VASP, 10 runs (111 atoms): 462 to 1,387 s each on 16 vCPUs (AMD EPYC, Intel Xeon)."]}